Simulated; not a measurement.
{"material": "amorphous Al₅₀Mg₄₀Si₁₀ oxide", "nominal_atomic_percent": {"Al": 21.28, "Mg": 17.02, "O": 57.45, "Si": 4.26}, "how_its_cells_were_made": "The learned potential PET-MAD-S 1.6 cooled 6 melts of about 99 atoms (starting temperature 2900 to 3800 K) at 64 to 83 K/ps, with its pressure corrected to DFT's, to 45% of their starting temperature, and then to 300 K in a few ps. VASP, in r²SCAN+rVV10 without spin, then relaxed each glass's atoms and volume at 0 K. Springs kept the hot anions from pairing. So fast a quench leaves more disorder than a real glass has, and the composition may really crystallise or unmix.", "cell": "Number 2 of 6. One cell's values scatter about the glass's.", "atoms_in_the_cell": {"Al": 20, "Mg": 17, "O": 55, "Si": 4}, "structure": {"method": "A learned potential's quench, last relaxed in r²SCAN+rVV10 by our DFT code.", "cubic_cell_side_angstrom": 10.384, "positions_angstrom": {"Al": [[2.33, 5.35, 2.47], [4.67, 7.07, 8.91], [6.4, 4.0, 5.63], [1.48, 9.54, 4.59], [8.88, 8.03, 0.37], [4.47, 9.76, 5.26], [0.73, 7.96, 2.47], [1.32, 4.19, 10.0], [1.7, 10.31, 1.11], [7.43, 0.8, 0.47], [2.21, 2.57, 7.42], [1.38, 7.35, 9.64], [0.53, 6.62, 5.54], [9.37, 8.5, 7.67], [10.05, 1.65, 0.45], [2.84, 7.87, 6.88], [4.87, 7.41, 3.26], [9.94, 1.05, 6.41], [1.37, 10.23, 8.48], [7.2, 5.76, 1.83]], "Mg": [[4.56, 0.29, 2.33], [7.51, 2.28, 8.44], [3.54, 8.5, 0.46], [7.48, 1.73, 3.07], [3.33, 5.08, 5.06], [9.82, 5.2, 1.17], [1.1, 3.29, 5.01], [6.59, 9.48, 8.77], [3.88, 4.64, 9.82], [4.31, 2.54, 4.47], [6.3, 7.63, 6.31], [9.34, 5.89, 8.56], [2.68, 2.75, 1.97], [0.02, 1.19, 3.18], [8.18, 9.56, 2.78], [6.13, 8.66, 1.17], [4.25, 1.22, 9.5]], "O": [[8.28, 6.36, 0.5], [9.01, 0.88, 1.86], [2.19, 6.41, 6.15], [0.71, 0.32, 10.03], [1.58, 8.38, 0.74], [1.96, 8.52, 8.33], [2.4, 3.69, 8.75], [5.24, 8.24, 4.76], [5.82, 0.0, 6.29], [6.2, 0.86, 9.41], [4.52, 7.69, 7.31], [10.35, 3.43, 0.36], [1.47, 9.65, 2.81], [7.99, 4.52, 8.66], [9.47, 8.35, 1.99], [5.45, 5.5, 9.01], [3.39, 0.18, 0.61], [9.9, 6.99, 6.91], [8.68, 1.49, 9.75], [3.16, 6.68, 9.73], [2.68, 0.99, 8.11], [10.32, 10.0, 7.41], [7.9, 0.13, 4.43], [6.14, 3.38, 7.36], [9.74, 2.85, 3.89], [6.52, 0.06, 2.0], [6.52, 7.2, 2.52], [0.63, 7.96, 4.39], [5.04, 4.38, 4.7], [0.07, 5.11, 4.79], [2.79, 9.21, 5.74], [0.51, 2.44, 6.87], [6.99, 2.47, 1.3], [3.49, 6.33, 3.33], [8.19, 1.3, 6.72], [7.65, 8.51, 7.49], [6.54, 5.75, 6.66], [5.26, 8.39, 9.82], [3.95, 0.6, 4.17], [2.54, 4.44, 0.93], [0.58, 5.74, 9.67], [0.46, 0.54, 4.95], [2.9, 3.16, 5.93], [5.8, 4.77, 1.48], [9.89, 7.95, 9.31], [2.28, 3.92, 3.52], [6.44, 2.17, 4.85], [4.58, 2.44, 2.39], [1.21, 1.57, 1.7], [4.71, 2.97, 10.28], [7.71, 9.27, 0.1], [8.57, 4.96, 2.71], [8.02, 4.31, 5.2], [0.86, 6.21, 2.17], [4.4, 8.66, 2.14]], "Si": [[9.15, 4.35, 4.13], [6.56, 4.85, 8.0], [5.55, 3.19, 1.27], [7.05, 0.84, 5.61]]}}, "density": {"method": "The volume that VASP's r²SCAN+rVV10 gave after the learned potential's quench.", "known_error": "It was 4% from the measured density (root mean square) in 45 oxide glasses and dense films.", "g_per_cm3": 2.88}, "thermal_conductivity": {"method": "Calculated by the harmonic theory of Allen and Feldman, in r²SCAN+rVV10 without spin, by our plane-wave PAW DFT code. That relaxed the cell's atoms again at its volume, to 0.003 eV/Å, and found its force constants by perturbation theory, at 500 eV and Γ. They were interpolated to 4×4×4 wavevectors, with the long-ranged forces of the Born charges. A mode's diffusivity sums its couplings to the others by the heat flux, and we gave that sum's delta function a Gaussian's standard deviation of 1.5 meV, which is four spacings of the lower half of the modes. The modes have Bose–Einstein statistics, and the structure is frozen at every temperature. Anharmonicity, the long free paths of sound waves, any electrons' heat and a film's interfaces are left out.", "known_error": "It usually reads low, and it failed its check on films. For about 55 bulk oxide glasses at room temperature, it gave a median 0.8 of the measured value, and 0.65 to 1.1 for eight in ten. About a quarter of those were measured as diffusivities, which we multiplied by our own heat capacities. For 19 oxide and nitride films the median was 0.8 too, but that range was 0.5 to 1.6, and it predicted the changes between one laboratory's films no better than assuming none. In–Zn and In–Ga–Zn oxides read 0.45 to 0.75, and no oxide of Hf or Zr could be checked. Other temperatures are nearly unchecked, and the cold values can be much lower still, as Si₃N₄'s was at 100 K.", "at_300_k_w_per_m_k": 1.32, "along_x_y_and_z_at_300_k_w_per_m_k": [1.37, 1.37, 1.23], "by_temperature_w_per_m_k": {"100 K": 0.549, "150 K": 0.849, "200 K": 1.06, "250 K": 1.22, "300 K": 1.32, "400 K": 1.46, "500 K": 1.54, "600 K": 1.58}}, "dielectric_response": {"method": "Perturbation theory in r²SCAN+rVV10 by our DFT code, on a shifted 2×2×2 mesh, with the ions' part from the harmonic modes at Γ. One soft mode can dominate that part in a cell.", "known_error": "These weren't themselves checked against measurements. In 356 oxide cells both constants were a median 2% above those of a method in VASP, whose static constant erred by about 25% against measured oxides. That one was 1.6 to 1.8 times too high for five of nine films with much La or Zr, and only 0.4 to 0.6 of the four highest measured constants, those of Nb₂O₅, SrTa₂O₆, LaLuO₃ and a bismuth borate.", "electronic_dielectric_constant": 2.67, "static_dielectric_constant": 7.87, "mean_born_charges_e": {"Al": 2.62, "Mg": 1.97, "O": -1.78, "Si": 2.96}}, "run_times": ["r²SCAN+rVV10 relaxation, perturbation theory with a field and Allen–Feldman sums in our DFT code (96 atoms): 399 s on 16 vCPUs (AMD EPYC)."]}